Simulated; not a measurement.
{"formula": "Tl3VS4", "space_group": "I-43m", "property": "an insulator's gap by GW with its levels iterated, and r²SCAN's screening held", "method": {"name": "evGW₀, starting from the crystal as relaxed in r²SCAN+rVV10", "program": "VASP 6.6.1; our DFT code", "as_run": ["evGW₀, by VASP on top of our DFT code's G₀W₀, on the structure that r²SCAN+rVV10 relaxed in our DFT code, without spin–orbit coupling or phonons. The levels in G are iterated, while the orbitals and the screening stay r²SCAN's."], "by_quantity": ["band gap, least direct gap: evGW₀"], "in_general": "The quasiparticle levels are put back into the Green's function until they reproduce themselves, while the orbitals and the screening stay r²SCAN's. That suits s and p semiconductors, and fails where r²SCAN's bands are poor. Spin–orbit coupling and phonons are left out. On nine simple solids it missed measured gaps, with phonons' effect removed, by 0.1 eV on average and 0.4 at worst. Our DFT code calculates the first step and VASP the further cycles. Our own scripts extrapolate the first step in plane waves and k-points, add the cycles' change, and interpolate onto denser bands."}, "notes": ["evGW₀, by VASP on top of our DFT code's G₀W₀, on the structure that r²SCAN+rVV10 relaxed in our DFT code, without spin–orbit coupling or phonons. The levels in G are iterated, while the orbitals and the screening stay r²SCAN's."], "values": {"band_gap_by_evGW₀_in_eV": 3.17, "least_direct_gap_by_evGW₀_in_eV": 3.17}, "structure": {"cell": {"a": 7.503}, "sites": [["Tl", "6b", 0, 0.5, 0.5], ["V", "2a", 0, 0, 0], ["S", "8c", 0.1657, 0.1657, 0.1657]], "relaxed_in": "r²SCAN+rVV10", "starting_structure": "a measured one from the Crystallography Open Database"}, "notes_on_the_results": {"notes": ["Band gap by evGW₀: 3.17 eV, direct, at N. Other k-points, in another valley or along a flat band, lie so near an edge in energy that whether the gap is direct is too close to tell. Taken at face value, the valence band is about as high at a point near k = (0.86, 0, 0) as at N. Here k is in the reciprocal axes of the conventional cell.", "Between the two edge states r²SCAN gives a gap of 2.12 eV, one step of GW from it gives 2.90 and evGW₀ gives 3.17.", "One step keeps only the share Z of the correction, 0.74 at the top and 0.69 at the bottom, and iterating the levels restores part of the rest.", "Convergence: the first step is our DFT code's, extrapolated in its k-mesh and basis, with a remainder that is fitted to higher cutoffs in small cells. What the cycles add to it is VASP's, on 16 k-points with the screening cut off at 100 eV. The numerical error is about ±0.10 eV, its largest part from the first step's extrapolations.", "Spin–orbit coupling narrows r²SCAN's gap by 0.02 eV, which isn't included."], "on_the_method": {"caveats": ["The numerical error is about ±0.10 eV, its largest part from the first step's extrapolations."], "uncertainty_of_the_calculation": {"band gap": "0.1 eV"}}}, "run_times": {"this_calculation": ["Our DFT code, G₀W₀@r²SCAN quasiparticle energies with their ground state, 6 runs (8 atoms): from 6 s (2 k-points, 518 bands, 100 eV screening cutoff) to 40 s (2 k-points, 2,060 bands, 260 eV screening cutoff) on 4 vCPUs (AMD EPYC), summing to 2.0 min.", "Our DFT code, r²SCAN+rVV10 single point with band energies (8 atoms, 4×4×4 k-mesh, bands at 3 k-points): 4 s on 4 vCPUs (AMD EPYC).", "Our DFT code, r²SCAN single point, 2 runs (8 atoms): 3 s (4×4×4 k-mesh) and 6 s (6×6×6 k-mesh) on 4 vCPUs (AMD EPYC).", "Our DFT code, r²SCAN single point with band energies, 2 runs (8 atoms, 4×4×4 k-mesh): 5 s (bands at 16 k-points) and 6 s (bands at 32 k-points) on 4 vCPUs (AMD EPYC).", "Our DFT code, r²SCAN+SOC single point with band energies (8 atoms, 4×4×4 k-mesh, with a search for the band edges over many further k-points): 6 s on 16 vCPUs (AMD EPYC)."]}}